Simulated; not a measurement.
{"formula": "LuAlO3", "space_group": "Imma", "property": "surface energy and band edges", "of": {"face": "(1 3 0)", "terminations": ["half a plane of LuO, with O at 0.37 Å beneath it as cut", "half a plane of LuO, with O at 0.37 Å beneath it as cut"]}, "method": {"name": "r²SCAN on a slab, with HSE06 for the band edges that are marked so", "program": "dft", "known_error": "In our tests on ten faces, ionisation energies were on average 0.4 eV off in HSE06 and 0.8 in r²SCAN, and up to 1.1 and 1.7 too low (MgO), and seven faces' affinities 0.3 and 0.4 eV off on average, and up to 0.9 and 1.2; the surface energy is untested."}, "notes": ["The band edges are the crystal's own, and leave out the face's states in the gap, which either side may hold.", "The cut leaves half of one plane on each side, and a face that ends in a whole plane can have very different values.", "The cut breaks 13.5 Lu–O (2.27 to 2.66 Å) and 11.2 Al–O (1.87 to 1.92 Å) bonds per nm², for the two new faces together.", "The slab's two sides end in the same planes, but their atoms may lie differently, so its energy and stress are their means, and any pair of numbers has one for each.", "The slab is bare and stoichiometric. A learned potential (PET-OMat) chose its cut and starting positions, from which r²SCAN relaxed it, with its middle held. A reconstruction may have been missed.", "The remaining notes are on the crystal's structure and ground state.", "The gap in r²SCAN is typically 20 to 30% too narrow, by our tests."], "caution": "Some of these results are doubtful; see the notes after them.", "values": {"mean_surface_energy_J_per_m2": 1.62, "ionisation_energy_eV": [6.39, 6.32], "electron_affinity_eV": [1.18, 1.11], "ionisation_energy_hse06_eV": [7.07, 7.01], "electron_affinity_hse06_eV": [0.78, 0.72], "empty_surface_states_below_conduction_bottom_eV": 0.59, "mean_tensile_surface_stress_averaged_over_directions_N_per_m": 1.1, "outer_atoms_move_out_from_slab_middle_A": [{"Lu": -0.52, "O": -0.04}, {"O": -0.02, "Lu": -0.49}]}, "structure": {"cell": {"a": 5.167, "b": 7.413, "c": 5.179}, "sites": [["Lu", "4e", 0, 0.25, 0.48], ["Al", "4a", 0, 0, 0], ["O", "4e", 0, 0.25, 0.8997], ["O", "8g", 0.25, 0.0557, 0.25]], "relaxed_in": "r²SCAN", "starting_structure": "a guess, made by putting other elements into another crystal's structure, and relaxing or resizing it with learned potentials", "slab": {"atoms": 160, "thickness_A": 17.8, "surface_cell": {"a": 8.97, "b": 10.36, "gamma": 106.8}}}, "ground_state": {"method": "r²SCAN", "program": "dft", "energy_above_hull_meV_per_atom": 57, "magnetic_order": "none"}, "notes_on_the_results": {"notes": ["Relaxing moves O atoms by up to 1.2 Å, so the values are of a face that has rearranged, and may no longer end as it was cut.", "The surface stress isn't converged with thickness: a thinner slab gives 0.7 N/m.", "Another cut of this face, which the learned potential puts about as low or lower, wasn't calculated to the end or failed a check.", "The remaining notes are on the crystal's structure and ground state.", "Another structure of this formula, one from the Materials Project in space group Pnma, lies 50 meV per atom below the crystal."]}, "run_times": {"this_property": ["The learned potential PET-OMat, first guess at the structure, which DFT may not use (10 atoms): 10 s on 4 vCPUs (AMD EPYC).", "The learned potential PET-OMat, screening and relaxations of candidate slabs, 4 runs (at most 128 atoms): from 71 s (1 face) to 5.8 min (12 faces) on 16 vCPUs, summing to 12 min.", "r²SCAN relaxation in a fixed cell, 6 runs (cell with vacuum): from 15 s (40 atoms, 12 k-points, 5 steps) to 2.9 min (100 atoms, 4 k-points, 7 steps) on 16 vCPUs, summing to 8.4 min.", "r²SCAN single point, 19 runs: from 14 s (20 atoms, 88 k-points) to 16 min (100 atoms, 66 k-points, cell with vacuum) on 16 vCPUs, summing to 53 min.", "r²SCAN single point, 6 runs: from 11 s (10 atoms, 132 k-points) to 34 s (10 atoms, 120 k-points) on 4 vCPUs (Intel Xeon), summing to 2.0 min.", "r²SCAN single point with band energies, 3 runs (cell with vacuum): from 45 s (60 atoms, 12 k-points, bands at 29 k-points) to 4.4 min (160 atoms, 8 k-points, bands at 18 k-points) on 16 vCPUs (AMD EPYC), summing to 8.4 min.", "r²SCAN single point with band energies, 2 runs (10 atoms, bands at 1 k-point): 6 s (48 k-points) and 10 s (4×4×4 k-mesh) on 4 vCPUs (Intel Xeon).", "HSE06 single point with band energies (10 atoms, 48 k-points, bands at 1 k-point): 12 s on 16 vCPUs (Intel Xeon).", "HSE06 single point, 3 runs (cell with vacuum): from 44 s (40 atoms, 6 k-points) to 3.6 min (100 atoms, 4 k-points) on 16 vCPUs, summing to 7.1 min.", "Together these used 24 vCPU-hours.", "These runs were for 6 cuts of its faces together."]}}